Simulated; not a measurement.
{"formula": "CuWO4", "space_group": "P-1", "property": "refractive index and optical absorption", "method": {"name": "r²SCAN by independent particles, moved to HSE06's gap, without excitons, local fields, phonons or spin–orbit coupling", "program": "dft", "known_error": "We have no test on magnets, and in our tests on 54 other crystals with direct gaps over 1.2 eV, it missed the refractive index measured below the gap by 3% on average."}, "notes": ["The onsets share the error of HSE06's gap. In our tests on nine magnetic oxides of copper, HSE06's gap was always wider than the measured one, by 1.4 eV on average.", "The remaining notes are on the crystal's structure and ground state.", "r²SCAN can choose the wrong magnetic order, or give one to a crystal that really has none."], "caution": "Some of these results are doubtful; see the notes after them.", "values": {"refractive_index_at_long_wavelengths": 2.25, "electronic_permittivity": 5.05, "refractive_index_at_589_nm": 2.33, "refractive_index_at_589_nm_by_polarisation": {"at 35° from c": 2.12, "at 27° from b": 2.39, "at 38° from a": 2.46}, "birefringence_at_long_wavelengths": 0.282, "birefringence_at_589_nm": 0.339, "abbe_number": 20, "onset_of_direct_absorption_at_1_per_μm_eV": 3.59, "onset_above_band_gap_eV": 0.07, "onset_of_direct_absorption_at_10_per_μm_eV": 3.9, "direct_absorption_at_589_nm_per_μm": 0, "efficiency_of_an_ideal_solar_cell_0.5_μm_thick_by_direct_absorption_percent": 0.9}, "measured": ["The measured optical gap is 2.3 eV, from a fit that assumes an indirect gap, at room temperature, by optical absorption, on a single crystal, taken here to be of the form with space group P-1 (Lacomba-Perales et al., arXiv:0807.2115, 2008).", "A measured optical gap includes the effect of vibrations, which usually narrow it, by as much as 1 eV in the widest gaps. The exciton's binding lowers it too, and only some calculations include that. It can lie above a calculated one where the gap is indirect or forbidden, or where it is read from a Tauc plot, which depends on the kind of transition that is assumed.", "Measured: electronic permittivity 4.5 (along c, fit to index dispersion from interference fringes)."], "structure": {"cell": {"a": 4.721, "b": 4.873, "c": 5.872, "alpha": 87.89, "beta": 82.12, "gamma": 87.03}, "sites": [["Cu", "2i", 0.0066, 0.2471, 0.3448], ["W", "2i", 0.4779, 0.2551, 0.8278], ["O", "2i", 0.2348, 0.9038, 0.3806], ["O", "2i", 0.249, 0.4298, 0.6492], ["O", "2i", 0.2836, 0.9482, 0.9104], ["O", "2i", 0.2852, 0.4295, 0.1202]], "relaxed_in": "r²SCAN", "starting_structure": "a measured one from the Crystallography Open Database"}, "ground_state": {"method": "r²SCAN", "program": "dft", "energy_above_hull_meV_per_atom": 4, "magnetic_order": "antiferromagnetic"}, "notes_on_the_results": {"notes": ["Every transition is moved up by 2.30 eV, which makes the least direct gap 3.59 eV, as in HSE06. The band gap in HSE06 is 3.52 eV, and without phonons nothing is absorbed between the two.", "The transition across r²SCAN's least direct gap is weak: its Kane energy 2|p|²/m is 0.08 eV, as a mean over polarisations. That is summed over the 2 transitions within about 0.03 eV of the lowest. The first transition at that point whose mean Kane energy is 1 eV or more lies 2.58 eV higher.", "Some polarisation reaches 1 per μm at 3.59 eV, and at 3.68 eV all of them do, a spread of 0.09 eV.", "Up to 11 eV, the mean ε₂, smoothed, has peaks of 3.4 at 4.2 eV and 7.1 at 6.5 eV.", "The shift exceeds the gap that it corrects, so the strength of the absorption near the edge is uncertain. Where that absorption is strong, the index is uncertain too, even at long wavelengths. In a magnet one shift for all transitions is crude, and those within an ion's own shell, which colour many such crystals, are missing. If p, d or f levels of W form a band edge, spin–orbit coupling mixes them, which can brighten a weak or forbidden transition, though not one that parity forbids, and can shrink the spread between polarisations.", "The remaining notes are on the crystal's structure and ground state.", "Without a U, the gap in r²SCAN of a compound with moments on an open d shell can be several times too narrow."]}, "run_times": {"this_property": ["HSE06 single point with band energies (24 atoms, 32 k-points, bands at 2 k-points, spin-polarised): 5.8 min on 16 vCPUs (AMD EPYC).", "r²SCAN single point with independent-particle optics, 2 runs (24 atoms, 160 k-points, spin-polarised): 2.1 min (1 k-point for the optics, 50 empty bands) and 18 min (83 empty bands) on 16 vCPUs.", "Together these used 7.0 vCPU-hours."]}}